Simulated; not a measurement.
{"formula": "Zr3Ni3Bi4", "space_group": "I-43d", "property": "spin–orbit splittings at the band edges", "method": {"name": "r²SCAN with spin–orbit coupling", "program": "dft", "known_error": "In our tests on 11 semiconductors with no atom heavier than tellurium, r²SCAN's split-off energies were typically 5% under the measured ones (in Carrier and Wei, arXiv:cond-mat/0403409), while its gaps are usually too narrow, and its spin splittings have had only one test against measurement (Sakano et al., arXiv:1205.3005)."}, "notes": ["The bands, and so the gap, were made self-consistent with spin–orbit coupling, with no atom moved.", "Coordinates of k are in the reciprocal axes of the conventional cell.", "The remaining notes are on the crystal's structure and ground state.", "Without spin–orbit coupling, the gap in r²SCAN of a compound of Pb, Bi or Po can be far wider than the real one, as it is in PbTe and Bi₂Te₃.", "With spin–orbit coupling a gap in r²SCAN is usually too narrow, so it needn't be nearer the real one than the gap without."], "caution": "The crystal's structure or ground state is in some doubt; see the notes after the results.", "values": {"r²SCAN_gap_without_the_coupling_eV": 0.57, "r²SCAN_gap_with_the_coupling_eV": 0.44, "valence_top_at": "near k = (0.38, 0.05, 0.01)", "conduction_bottom_at": "near k = (0.03, 0.01, 0.01)", "valence_spin_splitting_meV": 12, "conduction_spin_splitting_meV": 6}, "structure": {"cell": {"a": 9.31}, "sites": [["Zr", "12a", 0.375, 0, 0.25], ["Ni", "12b", 0.875, 0, 0.25], ["Bi", "16c", 0.0837, 0.0837, 0.0837]], "relaxed_in": "r²SCAN", "starting_structure": "a calculated one from the Open Quantum Materials Database"}, "ground_state": {"method": "r²SCAN", "program": "dft", "energy_above_hull_meV_per_atom": 65, "magnetic_order": "none"}, "notes_on_the_results": {"notes": ["Without the coupling, neither edge is a threefold level that lies clear of the other bands, so no split-off energy is given.", "Spins at the valence edge: the band's two branches lie 12 meV apart. The edge is a valley away from the k-points at which time reversal makes them meet, so it has no linear coefficient. Of such points the band comes nearest to the edge at N, 178 meV lower, near which its branches part by 2αk, with α of 0.35 eV Å along [0 0 1], 0.29 along [1 1 0], and next to nothing at right angles to both.", "Spins at the conduction edge: the band's two branches lie 5.5 meV apart. The edge lies 0.023 Å⁻¹ from Γ, where time reversal makes them meet, and 3.4 meV lower than the band there. At Γ the level is fourfold, or nearly, so no one linear coefficient describes it. In the directions that were tried, a step of 0.004 Å⁻¹ parts the two levels nearest the gap as an α of up to 0.12 eV Å would, which doesn't count.", "The remaining notes are on the crystal's structure and ground state.", "The ground state's band edges weren't searched for again with spin–orbit coupling, so its gap with that may be too wide."]}, "run_times": {"this_property": ["r²SCAN+SOC single point with band energies (20 atoms, 32 k-points, with a search for the band edges over many further k-points): 81 s on 16 vCPUs (AMD EPYC)."]}}